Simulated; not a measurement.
{"formula": "Ti3C2", "space_group": "C2/m", "property": "Bader charges", "method": {"name": "r²SCAN, with Bader's analysis of the density", "program": "our DFT code", "known_error": "In our tests on over 100 crystals, our DFT code's and VASP's mean charges of an element differed by 0.01 e in the median, and by about 0.3 e at most, in perchlorates, where our DFT code's match a calculation with all the electrons."}, "notes": ["Sites are numbered by element in the order of the structure's list, and are given only where an element's atoms differ by 0.05 e or more.", "A Bader charge is not an oxidation state: in a salt it's usually smaller, and in an alloy it also counts how the atoms share the space.", "Our own script averages the atoms' charges, and gives any maximum of the density on a bond between two like atoms of a non-metal or metalloid to those atoms.", "Electrons between the atoms, as in an electride, count as an atom's unless the density has a maximum there."], "values": {"mean_charges_e": {"Ti": 1.39, "C": -2.08}, "charges_of_unlike_sites_e": {"Ti1": 1.32, "Ti2": 1.42, "C1": -2.04, "C2": -2.17, "C3": -2.05}, "mean_basin_volumes_Å3": {"Ti": 11.1, "C": 13.6}}, "structure": {"cell": {"a": 5.311, "b": 9.175, "c": 5.29, "beta": 109.83}, "sites": [["Ti", "4i", 0.2658, 0, 0.7571], ["Ti", "8j", 0.2473, 0.3401, 0.7666], ["C", "2a", 0, 0, 0], ["C", "2d", 0, 0.5, 0.5], ["C", "4g", 0, 0.3325, 0]], "relaxed_in": "r²SCAN", "starting_structure": "a calculated one from the Open Quantum Materials Database"}, "ground_state": {"method": "r²SCAN", "program": "our DFT code", "energy_above_hull_meV_per_atom": 0, "magnetic_order": "none"}, "run_times": {"this_property": ["Our DFT code, r²SCAN single point with Bader charges (10 atoms, 768 k-points): 10 s on 16 vCPUs (AMD EPYC)."]}}